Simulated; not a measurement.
{"formula": "LaNiAsO", "space_group": "P4/nmm", "property": "electric field gradients and quadrupole couplings", "method": {"name": "r²SCAN", "program": "our DFT code", "known_error": "In our tests on 74 crystals, 83 quadrupole couplings of various elements lay typically 10% from the measured ones, and within 25% four times in five, though small ones can be far off."}, "notes": ["The gradients are for atoms at rest. Vzz is the tensor's principal value of largest size. A coupling is the size of eQVzz/h, for the isotope's tabulated quadrupole moment Q (Stone, IAEA, INDC(NDS)-0833, 2021).", "The gradient at Ni is less sure than the known error says. In our repeats of gradients over 0.3 × 10²¹ V/m² that passed our other checks, our DFT code's and VASP's sizes differed by over a quarter at 17 of 48 sites of Ni and 12 of 44 of Ir, against 4% of all others."], "caution": "Some of these results are doubtful; see the notes after them.", "values": {"sites": {"La": {"Vzz_1e21_V_per_m2": 6.43, "asymmetry": 0.0, "isotope": "139La", "quadrupole_coupling_size_MHz": 32.0, "highest_NQR_line_MHz": 6.86}, "Ni": {"Vzz_1e21_V_per_m2": 1.18, "asymmetry": 0.0, "isotope": "61Ni", "quadrupole_coupling_size_MHz": 4.61, "highest_NQR_line_MHz": 2.3}, "As": {"Vzz_1e21_V_per_m2": 1.86, "asymmetry": 0.0, "Vzz_axis": "along c", "isotope": "75As", "quadrupole_coupling_size_MHz": 14.0, "highest_NQR_line_MHz": 6.99}, "O": {"Vzz_1e21_V_per_m2": 0.95, "asymmetry": 0.0, "isotope": "17O", "quadrupole_coupling_size_MHz": 0.591, "highest_NQR_line_MHz": 0.177}}}, "structure": {"origin_choice": 2, "cell": {"a": 4.099, "c": 8.294}, "sites": [["La", "2c", 0.25, 0.25, 0.3538], ["Ni", "2a", 0.75, 0.25, 0], ["As", "2c", 0.25, 0.25, 0.8654], ["O", "2b", 0.75, 0.25, 0.5]], "relaxed_in": "r²SCAN", "starting_structure": "a calculated one from the Materials Project"}, "ground_state": {"method": "r²SCAN", "program": "our DFT code", "energy_above_hull_meV_per_atom": 0, "magnetic_order": "none"}, "notes_on_the_results": {"notes": ["At As, a coarser mesh of k-points changes the gradient by 11%.", "By Löwdin's projections, As's p orbital along the axis of Vzz holds 1.28 electrons, and the two across it 1.31 each on average. These counts move charge from anions to cations, so they compare only between sites with like neighbours, and to about 0.03 electron. In our tests an imbalance of under 0.2 electron followed the gradient poorly.", "At La, Ni and O, a coarser mesh of k-points may change the gradient by up to a quarter, or by 0.04 × 10²¹ V/m² where it is small."]}, "run_times": {"this_property": ["Our DFT code, r²SCAN single point with electric field gradients (8 atoms, 2,744 k-points): 12 s on 16 vCPUs (AMD EPYC).", "Our DFT code, r²SCAN single point with electric field gradients (8 atoms, 1,280 k-points): 29 s on 4 vCPUs (AMD EPYC).", "Our DFT code, r²SCAN single point (8 atoms, 576 k-points): 23 s on 4 vCPUs (AMD EPYC).", "Together these used 6.7 vCPU-minutes."]}}